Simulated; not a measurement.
{"formula": "Sr4FeNbO8", "space_group": "Cmmm", "property": "dielectric response", "method": {"name": "r²SCAN+U (U = 2.5 eV on Fe) finite displacements for the vibrations and the Born charges, by forces and Berry phases, and HSE06 perturbation theory for the electronic permittivity, at 0 K, in its magnetic order", "program": "dft", "known_error": "In our tests of this method on magnetic insulators in which HSE06 gave a value, most of them with a U, the electronic permittivity was typically 5% from the measured one (12 crystals, whose mean errors reached 10%), and the static one typically 7% (15, many measured at room temperature, whose mean errors reached 21%)."}, "notes": ["Perturbation theory here doesn't take r²SCAN with spin, so the electronic permittivity is HSE06's, on the same structure.", "The indices and the reflectance, at normal incidence, hold well below the gap and above the vibrations, and the polarisability is by Clausius and Mossotti's relation. A single permittivity is a mean over directions, and the single index and the reflectance follow from the mean electronic permittivity. The principal indices are listed lowest first, and the birefringence is their spread.", "Tensors have x along a and y in the plane of a and b, and a Born tensor is that of the atom at its site's listed position, with a row for each direction of the field. An element's sites are numbered in the structure's order.", "The listed frequencies are harmonic, at Γ and transverse, with each degenerate set given once. Stability away from Γ wasn't calculated.", "The remaining notes are on the crystal's structure and ground state.", "In our tests on oxides, the gap in r²SCAN with a U missed measured ones by 0.5 eV on average, and was about as often too wide as too narrow.", "r²SCAN+U can choose the wrong magnetic order, or give one to a crystal that really has none."], "caution": "Some of these results are doubtful; see the notes after them.", "values": {"static_permittivity": 28.5, "electronic_permittivity": 4.09, "ionic_permittivity": 24.4, "refractive_index": 2.02, "principal_refractive_indices": [2.021, 2.024, 2.025], "birefringence": 0.003, "reflectance_below_the_gap": 0.115, "electronic_polarisability_Å3_per_formula_unit": 24.0, "static_permittivity_tensor": [[35.1, 0, 0], [0, 16.3, 0], [0, 0, 34.1]], "electronic_permittivity_tensor": [[4.1, 0, 0], [0, 4.1, 0], [0, 0, 4.09]], "born_charges_e": [{"site": "Sr1", "mean": 2.45, "tensor": [[2.23, 0, 0], [0, 2.72, 0], [0, 0, 2.41]]}, {"site": "Sr2", "mean": 2.48, "tensor": [[2.48, 0, 0], [0, 2.69, 0], [0, 0, 2.28]]}, {"site": "Fe", "mean": 4.28, "tensor": [[4.52, 0, 0], [0, 3.74, 0], [0, 0, 4.57]]}, {"site": "Nb", "mean": 6.81, "tensor": [[7.32, 0, 0], [0, 5.98, 0], [0, 0, 7.14]]}, {"site": "O1", "mean": -2.51, "tensor": [[-2.14, 0, 0], [0, -3.27, 0], [0, 0, -2.12]]}, {"site": "O2", "mean": -2.52, "tensor": [[-1.85, 0, 0], [0, -3.85, 0], [0, 0, -1.87]]}, {"site": "O3", "mean": -2.72, "tensor": [[-3.32, 0, -1.43], [0, -1.57, 0], [-1.43, 0, -3.28]]}], "infrared_active_frequencies_cm-1": [88, 97, 130, 136, 137, 194, 196, 203, 214, 230, 249, 253, 260, 322, 382, 390, 449, 488, 610, 611], "permittivity_that_each_adds": [0.96, 2.46, 5.75, 4.05, 0.01, 0.38, 1.1, 0.55, 0.1, 0.03, 2.71, 1.83, 0.69, 2.59, 0.01, 0.01, 0.0, 0.35, 0.43, 0.43], "other_optical_frequencies_cm-1": [8, 77, 77, 106, 109, 137, 166, 197, 203, 249, 253, 275, 388, 397, 427, 466, 579, 601, 835], "highest_polar_longitudinal_frequency_cm-1": 756}, "structure": {"cell": {"a": 5.593, "b": 12.662, "c": 5.589}, "sites": [["Sr", "4i", 0, 0.3525, 0], ["Sr", "4j", 0, 0.1448, 0.5], ["Fe", "2a", 0, 0, 0], ["Nb", "2c", 0.5, 0, 0.5], ["O", "4i", 0, 0.1617, 0], ["O", "4j", 0, 0.34, 0.5], ["O", "8o", 0.2521, 0, 0.2535]], "relaxed_in": "r²SCAN+U (U = 2.5 eV on Fe)", "starting_structure": "a guess, made by putting other elements into another crystal's structure, and relaxing or resizing it with learned potentials"}, "ground_state": {"method": "r²SCAN+U", "program": "dft", "energy_above_hull_meV_per_atom": 0, "magnetic_order": "antiferromagnetic"}, "notes_on_the_results": {"notes": ["Of the 24.4 that the ions add to the mean permittivity, 5.75 comes from the vibration at 130 cm⁻¹ (kinetic energy 47% O and 45% Sr), 4.05 from that at 136 cm⁻¹ (54% Sr and 39% O) and 2.71 from that at 249 cm⁻¹ (60% O and 32% Fe). The lowest vibration that adds 0.1 or more is at 88 cm⁻¹ (85% Sr), and adds 0.96. The polar vibrations' mean frequency, weighted by what each adds and taken over inverse squares, is 148 cm⁻¹.", "The lowest optical vibration's kinetic energy is 67% O and 33% Sr, and the highest one's 100% O.", "The lowest frequency is too near zero to tell whether the crystal would distort, since for such a vibration a real one under 20 cm⁻¹ can't be told from an imaginary one.", "The structure's symmetry forbids piezoelectricity.", "For comparison, the crystal was relaxed again and calculated wholly in PBEsol, with a U of 3.5 eV on Fe. Its volume there is 1.5% smaller. Its gap on the k-mesh is then 1.51 eV. That gives a mean electronic permittivity of 4.88 and no firm static one, with the lowest vibration at 55i cm⁻¹. That relaxation, and any run in PBEsol with phonons or Berry phases, count in this record's times, but not in its values."]}, "run_times": {"this_property": ["r²SCAN+U finite-difference Γ-point phonons with their ground state (28 atoms, 45 k-points, spin-polarised): 9.5 min on 16 vCPUs (AMD EPYC).", "r²SCAN+U single point with Berry-phase polarisation, 21 runs (28 atoms, 6×6×6 k-mesh, spin-polarised): 46 s to 3.3 min each on 16 vCPUs (AMD EPYC), summing to 33 min.", "HSE06 single point (28 atoms, 24 k-points, spin-polarised): 54 s on 16 vCPUs (AMD EPYC).", "HSE06 DFPT permittivity and Born charges with their ground state (28 atoms, 24 k-points, further k-points of its own for the field's response, spin-polarised): 13 min on 32 vCPUs (AMD EPYC).", "PBEsol+U single point (28 atoms, 24 k-points, spin-polarised): 20 s on 4 vCPUs (AMD EPYC).", "PBEsol+U single point (28 atoms, 135 k-points, spin-polarised): 21 s on 16 vCPUs (AMD EPYC).", "PBEsol+U relaxation (28 atoms, 24 k-points, spin-polarised, 5 steps): 15 s on 16 vCPUs (AMD EPYC).", "PBEsol+U single point with band energies, 2 runs (28 atoms, 135 k-points, spin-polarised): 28 s (bands at 46 k-points) and 31 s (bands at 30 k-points) on 16 vCPUs (AMD EPYC).", "PBEsol+U DFPT Γ-point phonons, permittivity and Born charges with their ground state (28 atoms, 45 k-points, further k-points of its own for the field's response, spin-polarised): 2.4 min on 16 vCPUs (AMD EPYC).", "Together these used 20 vCPU-hours."]}}